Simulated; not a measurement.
{"formula": "YSc2N3", "space_group": "P-3m1", "property": "Seebeck coefficient against doping and temperature", "of": {"carriers": "holes"}, "method": {"name": "Boltzmann equation at a constant relaxation time, on r²SCAN's bands with spin–orbit coupling", "program": "The DFT code and BoltzTraP2 26.3.1", "known_error": "In our tests on 18 doped crystals with gaps under 1 eV in r²SCAN, it missed 76 measured coefficients by 24 μV/K in the median, and nine in ten by under 100. Our checks add no k-points between the lines that a note describes, so a value can occasionally be off by several times what they show, above all where many bands cross near an edge, as in a supercell."}, "notes": ["The undoped values hang on the gap, and the coefficient above all on the assumption that electrons and holes have the same relaxation time. At 300 K they hold only for a perfect crystal, since a real one's defects can outnumber so few carriers.", "Each mass is that of one parabolic band with as many holes and the same conductivity or Seebeck coefficient. Those are of the holes alone, and count the undoped crystal's own among them.", "The values without an axis are for grains of all orientations side by side.", "While one sign of carrier conducts, the coefficient depends on how the relaxation time changes with energy, and not on its length. The second set of values has scattering in proportion to the density of states, which in doped crystals missed measurements by more, nearly always falling short, and sometimes had the wrong sign.", "The highest power factor is sought among the dopings of 10¹⁷ to 10²¹ per cm³ that give the coefficient the carriers' own sign, and leave the Fermi level within 0.5 eV of the gap.", "Doping only moves the Fermi level in the static crystal's bands, which is crude at 10²¹ per cm³. Phonon drag and polarons are left out, and whether the crystal can be so doped or so heated isn't calculated."], "caution": "Some of these results are doubtful; see the notes after them.", "values": {"net_doping_per_cm3": [1e+18, 1e+19, 1e+20, 1e+21], "seebeck_coefficient_microvolt_per_K": {"300 K": [470, 284, 132, 37], "600 K": [-18, 348, 210, 73], "900 K": [-93, 55, 250, 107]}, "seebeck_coefficient_with_scattering_by_density_of_states_microvolt_per_K": {"300 K": [361, 182, 80, 16], "600 K": [-114, 248, 143, 35], "900 K": [-165, -62, 169, 54]}, "seebeck_coefficient_by_axis_microvolt_per_K": {"a": {"300 K": [477, 290, 133, 37], "600 K": [-11, 352, 211, 73], "900 K": [-87, 61, 251, 107]}, "c": {"300 K": [457, 273, 128, 37], "600 K": [-31, 342, 208, 74], "900 K": [-105, 42, 248, 107]}}, "conductivity_over_relaxation_time_1e18_per_ohm_m_s": {"300 K": [0.055, 0.55, 5.4, 50], "600 K": [0.24, 0.57, 5.4, 49], "900 K": [1.5, 1.4, 5.3, 47]}, "conductivity_over_relaxation_time_by_axis_1e18_per_ohm_m_s": {"a": {"300 K": [0.054, 0.54, 5.5, 51], "600 K": [0.23, 0.58, 5.5, 50], "900 K": [1.5, 1.4, 5.4, 48]}, "c": {"300 K": [0.059, 0.57, 5.3, 48], "600 K": [0.24, 0.57, 5.2, 47], "900 K": [1.5, 1.4, 5.1, 46]}}, "undoped_seebeck_coefficient_microvolt_per_K": {"300 K": -283, "600 K": -153, "900 K": -109}, "undoped_seebeck_coefficient_with_scattering_by_density_of_states_microvolt_per_K": {"300 K": -253, "600 K": -213, "900 K": -174}, "undoped_seebeck_coefficient_by_axis_microvolt_per_K": {"a": {"300 K": -288, "600 K": -147, "900 K": -103}, "c": {"300 K": -274, "600 K": -164, "900 K": -120}}, "undoped_conductivity_over_relaxation_time_1e18_per_ohm_m_s": {"300 K": 0.0026, "600 K": 0.25, "900 K": 1.5}, "undoped_conductivity_over_relaxation_time_by_axis_1e18_per_ohm_m_s": {"a": {"300 K": 0.0025, "600 K": 0.25, "900 K": 1.5}, "c": {"300 K": 0.0027, "600 K": 0.25, "900 K": 1.5}}, "undoped_carriers_of_each_sign_per_cm3": {"300 K": 1.5e+16, "600 K": 1.5e+18, "900 K": 9.7e+18}, "fermi_level_below_the_valence_band_top_eV": {"300 K": [-0.06, 0.0, 0.09, 0.33], "600 K": [-0.16, -0.08, 0.06, 0.32], "900 K": [-0.18, -0.15, 0.01, 0.3]}, "conductivity_mass_in_electron_masses": {"300 K": [0.51, 0.52, 0.52, 0.57], "600 K": [0.52, 0.52, 0.53, 0.58], "900 K": [0.54, 0.54, 0.54, 0.59]}, "seebeck_mass_in_electron_masses": {"300 K": [0.84, 0.9, 1.1, 1.2], "600 K": [1.1, 1.1, 1.1, 1.3], "900 K": [1.2, 1.2, 1.2, 1.3]}, "highest_power_factor_over_relaxation_time_1e10_W_per_m_K2_s": {"300 K": 9.6, "600 K": 29, "900 K": 55}, "doping_at_that_power_factor_per_cm3": {"300 K": 1e+20, "600 K": 4e+20, "900 K": 9e+20}, "seebeck_coefficient_at_that_power_factor_microvolt_per_K": {"300 K": 112, "600 K": 124, "900 K": 115}, "gap_of_these_bands_eV": 0.35}, "structure": {"cell": {"a": 3.278, "c": 8.029}, "sites": [["Y", "1a", 0, 0, 0], ["Sc", "2d", "1/3", "2/3", 0.3404], ["N", "1b", 0, 0, 0.5], ["N", "2d", "1/3", "2/3", 0.8198]], "relaxed_in": "r²SCAN", "starting_structure": "a calculated one from the Open Quantum Materials Database"}, "ground_state": {"method": "r²SCAN", "program": "dft", "energy_above_hull_meV_per_atom": 54, "magnetic_order": "none"}, "notes_on_the_results": {"notes": ["The undoped crystal's own electrons and holes change the coefficient by 10 μV/K or more up to 10¹⁹ per cm³ at 600 K and up to 10²⁰ at 900 K, and the second set's often at heavier doping and lower temperature too. Those values, of which some even have their sign reversed, hang on the gap, and on giving electrons and holes the same relaxation time. r²SCAN usually makes a gap too narrow. HSE06 gives these bands a gap of 0.90 eV.", "The bands have a gap of 0.35 eV, against a gap of 0.36 eV without spin–orbit coupling.", "Within 0.3 eV of their top, the valence bands have maxima at Γ (one valley), at Γ (one valley, 0.04 eV lower) and at Γ (one valley, 0.07 eV lower).", "The sums count the calculated bands' states within 1.2 eV of the band edges, with BoltzTraP2's limit on the Fermi function's argument (fd._FD_XMAX) set to 60. For the second set, our script finds the mean squared velocity at each energy in bins of 0.005 meV, on up to eight randomly shifted k-meshes.", "BoltzTraP2 interpolated the bands from 709 k-points that symmetry leaves distinct, and misses further points near the edges by about 2 meV. The crystal's lattice planes lie up to 8.0 Å apart, so each k-point near a band edge was put on a line of 20 across the zone, at right angles to those planes. As a check, the sums were repeated with lines of half as many, and with a Fourier series that is smoother from one line to the next, each time with other random shifts. That changes the given tables of Seebeck coefficients and conductivities by 2% or less, with a coefficient's size taken as at least 86 μV/K and at most 500.", "The remaining notes are on the crystal's structure and ground state.", "In r²SCAN, a gap as narrow as this crystal's is often half the real one, or less."]}, "run_times": {"this_property": ["r²SCAN+SOC single point with band energies, 3 runs (6 atoms, 243 k-points): from 6 s (bands at 68 k-points) to 7 s (bands at 94 k-points) on 16 vCPUs (AMD EPYC), summing to 19 s.", "r²SCAN+SOC single point with band energies, 2 runs (6 atoms, 243 k-points, bands at 239 k-points): 33 to 34 s each on 4 vCPUs (Intel Xeon).", "BoltzTraP2, band interpolation and Boltzmann transport, 3 runs (6 atoms, 4 bands): from 21 s (709 irreducible k-points) to 23 s (574 irreducible k-points) on 4 vCPUs (AMD EPYC), summing to 66 s.", "BoltzTraP2, band interpolation and search for valleys (6 atoms, 4 bands, 237 irreducible k-points): 5 s on 4 vCPUs (Intel Xeon).", "Together these used 14 vCPU-minutes."]}}